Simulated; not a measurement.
{"material": "amorphous SiO₂/largely crystalline HfO₂ with an oxide layer of 50% B and 50% Ca, at 10.9×10¹⁴ cations/cm²", "family": "thinner and thicker dipole layers between amorphous silica and largely crystalline hafnia", "design": {"dopant": "B", "codopant": "Ca", "share": 50, "cations": 12}, "added_cations_1e14_per_cm2": {"B": 5.44, "Ca": 5.44}, "method": "Learned potentials made this structure. NEP89 quenched the two films, and PET-MAD relaxed them, and then, with every mass set to 25 u, melted the middle of the stack at 5000 K, held it at 3200 K for 4.5 ps, cooled it to 1400 K in 9 ps and then to 100 K, and relaxed it. r²SCAN at 500 eV (PAW, Γ point, dipole correction) then relaxed it for up to 12 steps, towards 0.12 eV/Å. Atoms tagged 0 stayed where the potentials put them, and those tagged 2 moved as one body. The undoped stacks' and crystalline oxides' values were calculated beforehand in the DFT code, with the same PAW files. A threshold shift is the vacuum step of a blank, which is the same stack with a layer of HfO₂, less this stack's. The blank's layer has as many cations as this one. What HSE06 adds to the blank is taken from a blank with eight. No cell was tested for whether bonds still join the silica to the hafnia.", "check_against_measurements": "At this dose the method failed its check. With La, Al and Y, mean shifts from the blank were 0.37 V off, where predicting no shift gives 0.29, though the three came out in the measured order. From the stack with no layer, which wasn't the check's zero, they were 0.20 V off. The measured values were interpolated or scaled from other doses, and the other elements and quantities are unchecked at this one. No measured shift was compared for B. No measured shift was compared for Ca.", "limits": "There is no silicon channel, gate metal or fixed charge, and the layer was put at the interface by hand. The potentials have no explicit long-range electrostatics. PET-MAD's energies favour large dipoles more than r²SCAN's do, so it probably exaggerates differences between layers. The slab's free faces can set its gap. The melt's height is fixed by an assumed volume for each oxide, which the added thickness mostly repeats.", "note": "This is one small glass. Its step scatters from glass to glass by 0.6 to 1.2 V, depending on the layer, so only the mean of many is a prediction. A state's shares are as the DFT code divides it among the atoms, and another division would give other shares.", "zero_of_the_shifts": "The blank only adds HfO₂ to HfO₂, which should shift nothing, yet its vacuum step lies 0.41 ± 0.05 V from that of the stack with no layer, for an unknown cause. So the zero of these shifts is unsure by about that much, and those from the blank were mostly more negative than the measured ones.", "threshold_shift_of_all_cells_V": {"mean": -0.853, "standard_error": 0.074, "cells": 128, "mean_from_the_stack_with_no_layer": -0.443}, "r2SCAN": {"vacuum_step_hafnia_less_silica_eV": -1.96, "slab_gap_eV": 3.728, "highest_filled_state_shares": {"O": 0.94, "Si": 0.04, "Hf": 0.0, "B": 0.0, "Ca": 0.02}, "lowest_empty_state_shares": {"O": 0.4, "Si": 0.0, "Hf": 0.6, "B": 0.0, "Ca": 0.0}, "threshold_shift_V": -0.169, "largest_force_left_eV_per_angstrom": 0.218, "dopants": {"B": {"effective_coordination_number": 3.1, "oxygen_bond_angstrom": 1.392, "share_of_its_oxygens_on_Si": 0.41, "share_of_its_oxygens_on_Hf": 0.41}, "Ca": {"effective_coordination_number": 5.29, "oxygen_bond_angstrom": 2.381, "share_of_its_oxygens_on_Si": 0.59, "share_of_its_oxygens_on_Hf": 0.34}}, "Si_O_Si_bridges": 39, "oxygens_on_one_Si": 18, "O_O_bonds": 0}, "structure_from_the_learned_potentials": {"cell_angstrom": [10.5, 10.5, 30.0], "elements": "O Si O O O O O O O O O O O Si Si Si O O Si Si O O O O Si Si O Si Si O Si O Si O O O O Si O Si Si O O O Si O O O O O Si O O O O O O O Si O Si O Si O O Si Si Si Si O O O O Hf O O O Hf O O O Hf O O Hf O O Hf Hf O O Hf O O O O Hf O O O O Hf Hf O Hf O Hf Hf O Hf O O O Hf O O Hf O O Hf O O O Hf Hf O Hf O O O O Hf Hf O O Hf O O O O O Hf O O O B Ca O O O O O Ca B O O O B B O O O O B Ca Ca O O Ca Ca B", "tags": "100110001110111100110010000011100110110001111101011010011110000111001100121121222111221122211111122121222221211212221121221121112212211221112221111111111111111111111111111", "positions_angstrom": [[8.197, 0.414, 11.7], [8.002, 7.991, 6.247], [7.133, 3.147, 7.618], [7.855, 6.699, 9.755], [1.112, 5.336, 10.69], [8.863, 3.274, 5.71], [6.727, 7.056, 5.86], [1.797, 2.548, 8.697], [7.099, 6.326, 13.645], [2.168, 2.671, 14.96], [3.597, 9.426, 10.877], [3.029, 1.208, 6.783], [9.609, 8.769, 10.049], [7.319, 8.999, 15.894], [8.575, 1.801, 10.963], [2.948, 6.956, 12.843], [7.755, 9.486, 5.586], [6.931, 1.698, 5.361], [3.066, 2.577, 13.494], [9.472, 5.754, 17.611], [6.109, 5.636, 7.993], [7.339, 0.576, 7.722], [10.158, 1.799, 10.548], [2.779, 5.827, 8.599], [5.842, 5.8, 6.406], [6.678, 1.872, 8.488], [9.803, 2.257, 8.166], [6.895, 0.259, 6.163], [4.787, 9.211, 9.78], [5.817, 5.276, 10.601], [1.12, 4.838, 12.258], [10.271, 7.116, 8.378], [10.006, 3.238, 6.848], [6.024, 8.664, 14.896], [4.539, 3.213, 13.757], [5.298, 10.439, 6.165], [3.23, 6.594, 11.249], [6.724, 10.225, 11.919], [10.113, 4.796, 7.293], [2.876, 5.554, 6.999], [8.895, 7.682, 9.037], [7.37, 2.059, 9.916], [8.412, 3.031, 11.988], [5.986, 10.115, 10.451], [7.036, 7.893, 13.77], [1.27, 9.69, 11.457], [8.03, 8.326, 7.832], [2.161, 3.631, 12.547], [1.516, 6.285, 6.414], [7.983, 5.222, 17.199], [0.68, 9.223, 10.008], [4.183, 9.732, 8.331], [5.982, 0.467, 13.129], [0.881, 2.665, 6.198], [4.234, 6.1, 6.275], [6.99, 8.662, 12.37], [4.088, 6.473, 13.795], [1.639, 7.928, 9.693], [2.177, 6.416, 9.995], [3.01, 3.944, 6.806], [10.464, 6.344, 6.954], [6.355, 4.455, 5.591], [4.367, 0.51, 7.369], [1.509, 6.169, 13.159], [0.806, 0.035, 9.009], [6.244, 6.3, 9.503], [2.219, 2.569, 7.117], [7.271, 3.165, 6.005], [0.456, 1.636, 9.132], [5.35, 7.716, 9.539], [9.401, 7.14, 5.948], [5.075, 1.674, 8.271], [7.445, 10.007, 20.874], [9.207, 10.114, 24.211], [5.611, 7.008, 18.951], [9.195, 9.566, 19.025], [5.707, 8.65, 22.817], [9.313, 5.91, 20.566], [2.207, 0.873, 22.631], [2.208, 3.399, 22.819], [7.457, 0.908, 24.587], [7.193, 8.682, 19.278], [2.141, 1.909, 19.121], [7.555, 7.275, 20.836], [7.456, 7.532, 23.107], [3.955, 6.158, 24.578], [2.535, 9.471, 19.786], [3.822, 3.227, 19.253], [2.207, 10.116, 24.212], [3.958, 8.966, 24.638], [9.205, 0.868, 22.628], [5.872, 0.803, 20.373], [7.419, 2.052, 20.856], [0.506, 4.705, 20.797], [0.357, 10.073, 20.744], [0.453, 7.306, 20.958], [7.679, 3.627, 18.527], [3.957, 0.908, 24.582], [2.207, 8.649, 22.82], [5.29, 9.444, 19.739], [5.708, 6.125, 22.626], [2.232, 5.887, 20.493], [3.957, 2.283, 23.112], [9.207, 3.394, 22.822], [5.707, 4.867, 24.208], [7.454, 3.718, 24.637], [3.955, 7.534, 23.109], [0.562, 3.169, 19.381], [7.456, 8.966, 24.634], [3.892, 8.213, 18.962], [3.999, 1.835, 20.965], [0.458, 3.715, 24.637], [7.668, 4.784, 20.364], [5.708, 10.117, 24.211], [9.208, 8.645, 22.819], [0.454, 6.156, 24.587], [9.068, 0.63, 20.503], [5.743, 4.06, 19.023], [9.21, 6.118, 22.626], [2.099, 0.659, 20.641], [2.201, 6.122, 22.628], [3.958, 3.717, 24.637], [2.164, 4.436, 18.786], [0.554, 8.627, 19.307], [0.456, 7.528, 23.112], [9.337, 2.059, 18.989], [5.77, 5.72, 20.446], [4.816, 1.506, 18.671], [0.458, 8.965, 24.639], [7.456, 6.159, 24.579], [0.987, 9.699, 17.526], [2.206, 4.866, 24.21], [7.456, 2.281, 23.113], [9.671, 4.54, 18.724], [3.869, 7.226, 20.915], [0.457, 2.28, 23.111], [5.707, 3.4, 22.817], [3.931, 2.944, 17.121], [3.932, 4.705, 20.683], [0.441, 2.03, 21.035], [5.71, 0.874, 22.63], [9.207, 4.865, 24.211], [0.455, 0.906, 24.583], [2.329, 0.503, 16.017], [7.629, 0.102, 16.077], [2.56, 9.335, 11.748], [9.647, 0.677, 17.193], [0.033, 5.741, 16.434], [7.278, 8.295, 17.3], [2.773, 8.614, 12.948], [7.007, 0.367, 18.432], [9.557, 6.989, 18.709], [9.012, 5.783, 14.678], [1.755, 1.792, 15.96], [0.824, 2.285, 16.825], [7.416, 2.284, 17.06], [3.332, 9.18, 17.182], [8.983, 3.663, 13.04], [6.871, 0.936, 17.124], [3.051, 1.052, 13.104], [5.469, 1.1, 16.448], [8.358, 8.286, 14.799], [8.366, 3.66, 14.227], [2.22, 9.932, 16.959], [5.428, 5.08, 12.677], [6.509, 2.202, 14.486], [2.097, 7.122, 18.88], [10.124, 4.486, 12.867], [2.045, 4.451, 16.415], [4.128, 10.093, 14.33], [4.701, 1.836, 17.325]]}, "structure_after_r2SCAN": {"cell_angstrom": [10.5, 10.5, 30.0], "elements": "O Si O O O O O O O O O O O Si Si Si O O Si Si O O O O Si Si O Si Si O Si O Si O O O O Si O Si Si O O O Si O O O O O Si O O O O O O O Si O Si O Si O O Si Si Si Si O O O O Hf O O O Hf O O O Hf O O Hf O O Hf Hf O O Hf O O O O Hf O O O O Hf Hf O Hf O Hf Hf O Hf O O O Hf O O Hf O O Hf O O O Hf Hf O Hf O O O O Hf Hf O O Hf O O O O O Hf O O O B Ca O O O O O Ca B O O O B B O O O O B Ca Ca O O Ca Ca B", "tags": "100110001110111100110010000011100110110001111101011010011110000111001100121121222111221122211111122121222221211212221121221121112212211221112221111111111111111111111111111", "positions_angstrom": [[8.223, 0.223, 11.477], [8.002, 7.991, 6.247], [7.133, 3.147, 7.618], [7.846, 6.716, 9.765], [1.023, 5.441, 10.491], [8.863, 3.274, 5.71], [6.727, 7.056, 5.86], [1.797, 2.548, 8.697], [6.956, 6.445, 13.595], [2.317, 3.177, 14.751], [3.655, 9.394, 10.934], [3.029, 1.208, 6.783], [9.644, 8.741, 10.054], [7.647, 9.316, 15.478], [8.579, 1.705, 10.944], [2.645, 6.993, 12.894], [7.755, 9.486, 5.586], [6.931, 1.698, 5.361], [3.11, 2.807, 13.274], [9.868, 6.194, 17.122], [6.109, 5.636, 7.993], [7.339, 0.576, 7.722], [10.16, 1.84, 10.556], [2.779, 5.827, 8.599], [5.842, 5.8, 6.406], [6.678, 1.872, 8.488], [9.803, 2.257, 8.166], [6.895, 0.259, 6.163], [4.772, 9.198, 9.748], [5.811, 5.274, 10.582], [1.012, 4.886, 12.018], [10.271, 7.116, 8.378], [10.006, 3.238, 6.848], [6.18, 8.89, 14.785], [4.62, 3.377, 13.394], [5.298, 10.439, 6.165], [3.128, 6.594, 11.337], [6.678, 10.239, 11.719], [10.113, 4.796, 7.293], [2.876, 5.554, 6.999], [8.895, 7.682, 9.037], [7.392, 2.094, 9.916], [8.334, 2.689, 12.216], [5.957, 10.189, 10.258], [6.992, 8.012, 13.589], [1.298, 9.703, 11.418], [8.03, 8.326, 7.832], [2.185, 3.821, 12.297], [1.516, 6.285, 6.414], [8.377, 5.664, 16.692], [0.695, 9.243, 9.972], [4.183, 9.732, 8.331], [6.001, 0.589, 12.883], [0.881, 2.665, 6.198], [4.234, 6.1, 6.275], [6.695, 8.654, 12.158], [3.543, 6.335, 14.026], [1.707, 7.997, 9.62], [2.178, 6.476, 9.947], [3.01, 3.944, 6.806], [10.464, 6.344, 6.954], [6.355, 4.455, 5.591], [4.367, 0.51, 7.369], [1.155, 6.263, 12.966], [0.782, 0.059, 8.994], [6.242, 6.302, 9.491], [2.219, 2.569, 7.117], [7.271, 3.165, 6.005], [0.454, 1.658, 9.134], [5.316, 7.696, 9.538], [9.401, 7.14, 5.948], [5.075, 1.674, 8.271], [7.848, 10.428, 20.415], [9.63, 10.524, 23.724], [6.036, 7.478, 18.445], [9.599, 9.969, 18.628], [6.13, 9.061, 22.331], [9.76, 6.268, 20.079], [2.63, 1.284, 22.144], [2.631, 3.809, 22.333], [7.88, 1.318, 24.1], [7.591, 9.101, 18.824], [2.631, 2.326, 18.632], [7.941, 7.67, 20.373], [7.879, 7.942, 22.621], [4.378, 6.568, 24.092], [2.924, 9.895, 19.307], [4.263, 3.692, 18.766], [2.63, 10.526, 23.726], [4.381, 9.376, 24.152], [9.628, 1.278, 22.142], [6.279, 1.22, 19.937], [7.811, 2.466, 20.404], [0.927, 5.098, 20.247], [0.786, 10.49, 20.306], [0.881, 7.696, 20.494], [8.076, 4.041, 18.001], [4.38, 1.318, 24.096], [2.63, 9.059, 22.334], [5.669, 9.884, 19.285], [6.131, 6.535, 22.139], [2.642, 6.281, 19.99], [4.38, 2.693, 22.625], [9.63, 3.804, 22.336], [6.13, 5.277, 23.721], [7.877, 4.128, 24.151], [4.378, 7.944, 22.623], [0.982, 3.524, 18.755], [7.879, 9.376, 24.148], [4.286, 8.648, 18.505], [4.415, 2.266, 20.501], [0.881, 4.125, 24.151], [8.1, 5.186, 19.846], [6.131, 10.527, 23.724], [9.632, 9.055, 22.333], [0.877, 6.566, 24.101], [9.491, 1.039, 20.056], [6.161, 4.571, 18.505], [9.633, 6.528, 22.14], [2.522, 1.102, 20.158], [2.624, 6.532, 22.142], [4.381, 4.127, 24.151], [2.608, 4.869, 18.28], [0.952, 9.037, 18.882], [0.88, 7.939, 22.626], [9.669, 2.463, 18.559], [6.215, 6.168, 19.936], [5.322, 1.996, 18.233], [0.881, 9.375, 24.152], [7.879, 6.569, 24.092], [1.295, 10.107, 17.104], [2.63, 5.276, 23.724], [7.879, 2.691, 22.626], [10.078, 4.927, 18.166], [4.279, 7.664, 20.416], [0.88, 2.69, 22.625], [6.13, 3.81, 22.33], [4.4, 3.374, 16.644], [4.369, 5.147, 20.209], [0.883, 2.452, 20.509], [6.133, 1.284, 22.144], [9.63, 5.276, 23.725], [0.878, 1.316, 24.096], [2.662, 1.081, 15.834], [7.927, 0.432, 15.54], [2.572, 9.334, 11.742], [9.871, 1.014, 16.799], [0.386, 6.234, 15.912], [7.926, 8.656, 16.873], [2.724, 8.638, 12.972], [7.398, 0.656, 17.916], [9.998, 7.375, 18.271], [9.17, 6.052, 14.289], [2.001, 2.317, 15.784], [1.039, 2.724, 16.653], [7.749, 2.607, 16.63], [3.646, 9.625, 16.699], [8.978, 3.656, 12.953], [7.199, 1.262, 16.643], [2.993, 1.254, 13.036], [5.786, 1.404, 16.017], [8.465, 8.51, 14.266], [8.479, 3.934, 14.146], [2.531, 10.409, 16.608], [5.177, 5.381, 12.577], [6.649, 2.443, 14.016], [2.514, 7.533, 18.387], [10.038, 4.394, 12.432], [2.564, 5.264, 15.814], [4.268, 10.413, 14.27], [5.122, 2.257, 16.88]]}, "run_times": ["melt and quench of 2 cells with the learned potential PET-MAD, 64 runs (171 atoms): 2,069 to 6,524 s each on 4 vCPUs (AMD EPYC, Intel Xeon).", "r²SCAN relaxation, 128 runs (171 atoms): 123 to 849 s each on 16 vCPUs (AMD EPYC, Intel Xeon).", "HSE06 single point, 4 runs (171 atoms): 473 to 707 s each on 16 vCPUs (AMD EPYC)."]}